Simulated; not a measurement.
{"formula": "Ta6Nb3Mo", "space_group": "P2_1/m", "property": "Bader charges", "method": {"name": "r²SCAN, with Bader's analysis of the density", "program": "our DFT code", "known_error": "In our tests on over 100 crystals, our DFT code's and VASP's mean charges of an element differed by 0.01 e in the median, and by about 0.3 e at most, in perchlorates, where our DFT code's match a calculation with all the electrons."}, "notes": ["Sites are numbered by element in the order of the structure's list, and are given only where an element's atoms differ by 0.05 e or more.", "A Bader charge is not an oxidation state: in a salt it's usually smaller, and in an alloy it also counts how the atoms share the space.", "Our own script averages the atoms' charges, and gives any maximum of the density on a bond between two like atoms of a non-metal or metalloid to those atoms.", "Electrons between the atoms, as in an electride, count as an atom's unless the density has a maximum there.", "The values leave out spin–orbit coupling."], "structure": {"cell": {"a": 8.069, "b": 4.649, "c": 9.84, "beta": 105.7}, "sites": [["Ta", "2e", 0.0502, 0.25, 0.3918], ["Ta", "2e", 0.1509, 0.25, 0.6973], ["Ta", "2e", 0.2411, 0.25, 0.0011], ["Ta", "2e", 0.4503, 0.25, 0.599], ["Ta", "2e", 0.655, 0.25, 0.1964], ["Ta", "2e", 0.8556, 0.25, 0.8078], ["Nb", "2e", 0.353, 0.25, 0.3009], ["Nb", "2e", 0.5441, 0.25, 0.8977], ["Nb", "2e", 0.7551, 0.25, 0.4999], ["Mo", "2e", 0.9488, 0.25, 0.1007]], "relaxed_in": "r²SCAN", "starting_structure": "a calculated one from the Alexandria database"}, "values": {"mean_charges_e": {"Ta": 0.04, "Nb": 0.13, "Mo": -0.65}, "charges_of_unlike_sites_e": {"Ta1": 0.0, "Ta2": -0.04, "Ta3": 0.19, "Ta4": -0.11, "Ta5": 0.0, "Ta6": 0.2, "Nb1": 0.08, "Nb2": 0.12, "Nb3": 0.19}, "mean_basin_volumes_Å3": {"Ta": 18.0, "Nb": 17.1, "Mo": 18.5}}, "ground_state": {"method": "r²SCAN", "program": "our DFT code", "energy_above_hull_meV_per_atom": 18, "magnetic_order": "none"}, "run_times": {"this_property": ["Our DFT code, r²SCAN single point with Bader charges (20 atoms, 240 k-points): 46 s on 16 vCPUs (Intel Xeon)."]}}